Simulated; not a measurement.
{"property": "XPS core-level shifts at a defect", "host": "zinc-blende GaAs", "formula": "GaAs", "space_group": "F-43m", "defect": "Ga on a site of As next to N on a site of As", "symbol": "Ga_As–N_As(-2)", "charge": -2, "series": ["Core-level shifts of N in zinc-blende GaAs", "Core-level shifts of the host's atoms around a guest on a site of As next to Ga on a site of As in zinc-blende GaAs"], "method": "Every value is calculated by DFT, and not measured, in the plane-wave PAW program VASP 6.6.1. The cell has 216 sites, on a lattice from r²SCAN in our DFT code, with one mean-value k-point, a cutoff of 410 eV, a finer grid for the density than usual and the PAW files As_GW, Ga_GW and N. The Ga that gets a hole has Ga_d_GW instead, whose d shell is in the valence, both with the hole and without, but not in the relaxation or the table of atoms. The start is the lowest state of this charge in an earlier search of many sites, shapes and spins, in r²SCAN and HSE06. Its relaxation is in the meta-GGA r²SCAN, as a closed shell. That state's bonds, charges and core levels are used to choose at most three atoms, within 5.5 Å of the defect. On that structure, r²SCAN, the screened hybrid HSE06 and the GGA PBEsol give each one's binding energy as the difference of two total energies (ΔSCF), without and with a whole core hole. Its electron leaves the cell, the valence electrons relax, and the atoms and the other core electrons are held. The hole has no spin, and there is no spin–orbit coupling. Such an energy holds a constant of the PAW file, so only its shift is given, from a reference in the same supercell. Our own code aligns each cell with the perfect one by its far atoms' core levels, and takes out the potential of a charged defect's images, as Kumagai and Oba's point charges (Phys. Rev. B 89, 195205) in the crystal's calculated static permittivity. Bader charges are from critic2, with the smooth valence density summed in the whole density's basins, so they can differ from all-electron ones. The warm-ups start from neutral atoms' density, which in a charged cell draws a harmless warning from VASP's mixer (BRMIX).", "definitions": "A positive shift is to a higher binding energy. It's that between two peaks of one sample, with one Fermi level, in the limit of few defects. A defect that moves the Fermi level also moves all the peaks together, which isn't counted. A charged defect's own potential is counted, with no screening by free carriers or by a nearby defect of the other sign. The initial-state part is from the Kohn–Sham core level in the ground state, and the screening part is the rest, which is negative where the electrons screen the hole better than at the reference. The final state is the one that an SCF with a closed shell reached, and there are no satellites, widths or intensities. Few atoms lie beside a dilute defect, so a shift doesn't show that its peak could be seen. A small v is a vacancy.", "lab_check": "This method missed its lab check, whose mark was a mean miss of 25%. On 36 shifts of a host's atom with one or two known bonds changed, r²SCAN's mean miss was 0.63 eV, or 56% of the measured shifts' mean size (59% in HSE06 and 52% in PBEsol). Of the 34 that were measured at 0.3 eV or more, it gave 33 the right sign and 1 almost no shift, but it gave the smaller shift of Si–H in silicon the wrong sign. All are lines of O, C, Si, Ge or As, so no metal's line was checked, and none was measured at a lone defect in a bulk crystal. They are of the same bond at a surface, at an interface or in a film, where its strain, screening and charge differ. Our shift was too large in 13 of the 14 where our defect was charged (mostly O–H), and too small in 15 of the 22 where it was neutral. On 6 shifts between two forms of a guest, mostly in heavily doped or implanted samples, r²SCAN's mean miss was 2.55 eV (89%), with every sign right. Most of that miss is from two shifts in SiO₂ between forms of opposite charge, which it made about 2.5 times too large.", "known_error": "In our tests in r²SCAN, a cell about twice as large moved 35 shifts at 16 charged defects by a mean 0.02 eV (1.5% of their mean size) and at most 0.08, and 12 shifts at 6 neutral ones by a mean 0.04 eV (6%) and at most 0.15, at a deep defect in silicon. A cutoff of 600 eV with harder PAW files for the light elements moved 20 shifts by a mean 0.01 eV (0.7%). Like atoms' core levels in the perfect cells differ by up to 0.04 eV, and mostly by under 0.01, so a shift of under 0.1 eV means little. Searching 61 defects again, with three times the random moves, found a lower state at 7 of their 183 stable charges (4%).", "notes": ["With one k-point, atoms that should be alike beside a deep defect in silicon can differ in their places and shifts, and the most shifted of them is the one given. This host's narrow gap probably gives it the same error.", "This PAW file for As freezes the shallow 3d shell that holds the hole, which can put its shifts off, above all beside O or F. "], "lines": [{"line": "N 1s", "atom": "N1", "which": "the defect's own N", "neighbours_in_r²SCAN": "4 Ga at 2.03 to 2.12 Å", "Bader_charge_in_r²SCAN_e": -1.35, "against": "the line of N_As(0) in the same crystal", "note": "With the hole the far atoms feel only part of the charge that they do of a hole in the perfect crystal (72% in PBEsol). So some charge may have fallen towards that hole, or another final state may lie close by, and this shift is less sure.", "shift_eV": {"r²SCAN": -0.59, "HSE06": -0.61, "PBEsol": -0.56}, "agreement_between_methods": "The three methods agree on the sign. They span 0.05 eV, or 9% of their mean size.", "parts_in_r²SCAN_eV": {"initial_state": -0.59, "screening": 0.0}, "alignment_and_images_included_in_r²SCAN_eV": -0.33, "reference_sites_in_r²SCAN": [{"neighbours": "4 Ga at 2.07 Å", "Bader_charge_e": -1.34}]}, {"line": "Ga 2p", "atom": "Ga2", "which": "part of the defect itself, on no site of Ga's own or sharing one", "neighbours_in_r²SCAN": "4 Ga at 2.36 to 2.40 Å", "Bader_charge_in_r²SCAN_e": -0.04, "against": "the line of Ga in the perfect crystal", "shift_eV": {"r²SCAN": -2.18, "HSE06": -2.24, "PBEsol": -1.91}, "agreement_between_methods": "The three methods agree on the sign. They span 0.33 eV, or 16% of their mean size.", "parts_in_r²SCAN_eV": {"initial_state": -1.78, "screening": -0.4}, "alignment_and_images_included_in_r²SCAN_eV": -0.36, "reference_sites_in_r²SCAN": [{"neighbours": "4 As at 2.45 Å", "Bader_charge_e": 0.67}]}, {"line": "As 3d", "atom": "As17", "which": "of the As at and around the defect, the one with the largest initial-state shift, which is on or near a site of its own, 3.9 Å from the nearest part of the defect", "neighbours_in_r²SCAN": "4 Ga at 2.42 to 2.57 Å", "Bader_charge_in_r²SCAN_e": -0.68, "against": "the line of As in the perfect crystal", "shift_eV": {"r²SCAN": -0.62, "HSE06": -0.63, "PBEsol": -0.58}, "agreement_between_methods": "The three methods agree on the sign. They span 0.05 eV, or 8% of their mean size.", "parts_in_r²SCAN_eV": {"initial_state": -0.58, "screening": -0.04}, "alignment_and_images_included_in_r²SCAN_eV": -0.36, "reference_sites_in_r²SCAN": [{"neighbours": "4 Ga at 2.45 Å", "Bader_charge_e": -0.67}]}], "structure_in_r²SCAN": {"shape": "One N lies on a 4-fold site of As, with 4 Ga at 2.03 to 2.12 Å. One Ga lies on a 4-fold site of As, with 4 Ga at 2.36 to 2.40 Å. Those two atoms are 3.97 Å apart.", "largest_force_eV_per_Å": 0.02, "triplet_above_the_closed_shell_at_this_structure_and_k_point_eV": 1.07, "references": {"N_As(0)": "One N lies on a 4-fold site of As, with 4 Ga at 2.07 Å."}, "primitive_cell_Å": ["2.8340 -2.8341 0.0000", "-2.8340 0.0000 -2.8340", "2.8340 2.8341 0.0000"], "supercell_matrix": [[3, 6, 3], [3, 0, 3], [3, 0, -3]], "nearest_image_Å": 17}, "run_times": ["r²SCAN relaxation in VASP, with core levels and a triplet's single point, 2 runs (216 atoms): 2,160 to 3,059 s each on 16 vCPUs (AMD EPYC, Intel Xeon).", "r²SCAN relaxation of the perfect cell in VASP, with core levels (216 atoms): 655 s on 16 vCPUs (AMD EPYC).", "r²SCAN single point in VASP, and its Bader charges in critic2, 3 runs (216 atoms): 976 to 1,237 s each on 16 vCPUs (AMD EPYC, Intel Xeon).", "r²SCAN single points without a core hole and with each, in VASP, from a semilocal warm-up, 5 runs (216 atoms): 730 to 1,681 s each on 16 vCPUs (AMD EPYC, Intel Xeon).", "HSE06 single point without a core hole, in VASP, from a semilocal warm-up, 5 runs (216 atoms): 1,531 to 3,233 s each on 16 vCPUs (AMD EPYC, Intel Xeon).", "HSE06 single point with a core hole, in VASP, from a semilocal warm-up, 6 runs (216 atoms): 1,613 to 3,195 s each on 16 vCPUs (AMD EPYC, Intel Xeon).", "PBEsol single points without a core hole and with each, in VASP, from a semilocal warm-up, 5 runs (216 atoms): 564 to 846 s each on 16 vCPUs (AMD EPYC, Intel Xeon).", "PBEsol single point without a core hole, in VASP, from a semilocal warm-up (216 atoms): 140 s on 16 vCPUs (Intel Xeon)."]}